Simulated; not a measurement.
{"formula": "NaFeO2", "space_group": "Pna2_1", "property": "band gap", "method": {"name": "HSE06, without phonons or spin–orbit coupling", "program": "dft", "known_error": "In our tests on 44 magnetic insulators of 3d metals, HSE06 missed the measured gap, mostly an edge of absorption, by 0.7 eV on average, and was usually too wide."}, "notes": ["Excitations within a partly filled d shell can absorb light far below this gap.", "Coordinates of k are in the reciprocal axes of the conventional cell.", "The remaining notes are on the crystal's structure and ground state.", "r²SCAN+U can choose the wrong magnetic order, or give one to a crystal that really has none."], "structure": {"cell": {"a": 5.693, "b": 7.106, "c": 5.373}, "sites": [["Na", "4a", 0.0765, 0.1223, 0], ["Fe", "4a", 0.0691, 0.6268, 0.0135], ["O", "4a", 0.0452, 0.5897, 0.3575], ["O", "4a", 0.1129, 0.1611, 0.4316]], "relaxed_in": "r²SCAN+U (U = 2.5 eV on Fe)", "starting_structure": "a measured one from the Crystallography Open Database"}, "values": {"band_gap_eV": 4.66, "gap_type": "direct", "valence_top_at": "zone-boundary point k = (0.5, 0.5, 0.5)", "conduction_bottom_at": "zone-boundary point k = (0.5, 0.5, 0.5)", "least_direct_gap_eV": 4.66, "sizes_of_the_largest_moments_within_atomic_spheres_μB": {"Fe": 3.75}}, "measured": ["Measured: ordered moment 4.2 μB (β, for Fe, 290 K)."], "ground_state": {"method": "r²SCAN+U", "program": "dft", "energy_above_hull_meV_per_atom": 0, "band_gap_eV": 3.57, "magnetic_order": "antiferromagnetic"}, "run_times": {"this_property": ["HSE06 single point with band energies (16 atoms, 36 k-points, bands at 7 k-points, spin-polarised): 53 s on 16 vCPUs (Intel Xeon Platinum 8488C)."]}}